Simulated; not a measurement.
{"formula": "BaYCoMnO5", "space_group": "Cm", "property": "band gap", "method": {"name": "HSE06, without phonons or spin–orbit coupling", "program": "dft", "known_error": "In our tests HSE06 left no gap in two magnets that are measured to have one of about 1 eV or more."}, "notes": ["The calculation keeps the crystal's symmetry, so it could miss a gap that needs orbitals or charges to order, or atoms to pair.", "The remaining notes are on the crystal's structure and ground state.", "r²SCAN+U can choose the wrong magnetic order, or give one to a crystal that really has none.", "With a U, an order of the d orbitals can distort a crystal far more than it really does."], "caution": "The crystal's structure or ground state is in some doubt; see the notes after the results.", "structure": {"cell": {"a": 5.522, "b": 5.503, "c": 7.591, "beta": 90.04}, "sites": [["Ba", "2a", 0, 0, 0], ["Y", "2a", 0.004, 0, 0.5176], ["Co", "2a", 0.5017, 0, 0.7463], ["Mn", "2a", 0.5031, 0, 0.2763], ["O", "2a", 0.5051, 0, 0.0122], ["O", "4b", 0.2533, 0.25, 0.3235], ["O", "4b", 0.2548, 0.2496, 0.6945]], "relaxed_in": "r²SCAN+U (U = 2.3 eV on Co and 1.7 eV on Mn)", "starting_structure": "a calculated one from the Materials Project"}, "values": {"band_gap_eV": 0.0, "sizes_of_the_largest_moments_within_atomic_spheres_μB": {"Mn": 3.49, "Co": 2.39}}, "ground_state": {"method": "r²SCAN+U", "program": "dft", "energy_above_hull_meV_per_atom": 39, "band_gap_eV": 0.0, "magnetic_order": "ferrimagnetic", "kind_of_order_is_decided_in_this_method": false}, "notes_on_the_results": {"notes": ["Neither spin has a gap at the Fermi level in HSE06.", "The remaining notes are on the crystal's structure and ground state.", "The crystal's structure is within 0.1 Å of space group P4mm.", "The crystal's relaxation began in space group Pm with 18 atoms in the primitive cell, and ended within 0.03 Å of the higher symmetry of space group Cm.", "Another structure of this formula, one from the Materials Project in space group P4/nmm, lies 30 meV per atom below the crystal.", "The crystal comes out as a metal with its U, which suits insulators: a U favours moments, and an order of charges or orbitals that would open a gap can be missed."]}, "run_times": {"this_property": ["HSE06 single point with band energies, 2 runs (9 atoms, 128 k-points, bands at 3 k-points, spin-polarised): 9.3 to 27 min each on 16 vCPUs (AMD EPYC).", "PBEsol+U single point, 2 runs (9 atoms, 24 k-points, spin-polarised): 13 to 17 s each on 4 vCPUs (AMD EPYC).", "PBEsol+U search for the lowest filling of the orbitals (9 atoms, 24 k-points, spin-polarised, light settings): 2.0 min on 4 vCPUs (AMD EPYC).", "Together these used 9.7 vCPU-hours."]}}